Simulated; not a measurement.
{"material": "amorphous Fe₆₆Si₂₀B₁₄", "nominal_atomic_percent": {"B": 14.0, "Fe": 66.0, "Si": 20.0}, "how_its_cells_were_made": "The learned potential PET-OMat-S 1.0 cooled 4 melts of about 100 atoms (starting temperature 2400 to 2600 K) at 65 to 71 K/ps, with its pressure corrected to DFT's, to 45% of their starting temperature, and then to 300 K in a few ps. VASP, in r²SCAN at one k-point, with collinear spin from a ferromagnetic start, then relaxed each glass's atoms and volume at 0 K. So fast a quench leaves more disorder than a real glass has, and the composition may really crystallise or unmix.", "cell": "Number 4 of 4. One cell's values scatter about the glass's.", "atoms_in_the_cell": {"B": 14, "Fe": 66, "Si": 20}, "structure": {"method": "A learned potential's quench, relaxed in r²SCAN by VASP.", "cubic_cell_side_angstrom": 10.286, "positions_angstrom": {"B": [[6.78, 2.46, 6.84], [8.99, 9.88, 5.04], [9.36, 9.18, 8.86], [1.96, 7.47, 5.29], [5.83, 7.65, 6.63], [5.06, 1.48, 0.19], [0.13, 7.78, 1.41], [6.34, 1.41, 2.96], [10.23, 1.39, 7.2], [9.8, 3.92, 9.73], [6.02, 4.11, 4.34], [1.05, 3.58, 2.37], [2.25, 3.53, 6.37], [5.9, 7.12, 4.98]], "Fe": [[2.58, 9.41, 5.73], [7.35, 6.3, 6.87], [2.07, 6.78, 1.15], [3.13, 5.46, 9.55], [0.09, 1.99, 3.6], [9.16, 4.82, 7.83], [7.76, 8.2, 5.43], [2.15, 1.54, 7.36], [1.12, 5.56, 6.25], [2.16, 7.48, 7.48], [7.19, 10.16, 3.98], [0.54, 0.48, 5.42], [9.5, 7.31, 7.79], [2.49, 6.03, 3.98], [5.43, 5.24, 6.01], [7.76, 0.06, 9.65], [0.17, 3.06, 6.05], [3.91, 7.1, 5.86], [8.55, 2.39, 7.98], [9.8, 9.78, 3.16], [7.02, 6.61, 1.35], [1.76, 9.32, 1.23], [1.4, 4.15, 0.36], [6.57, 0.49, 7.09], [0.18, 0.71, 9.08], [7.56, 3.04, 3.41], [7.15, 8.54, 8.09], [8.44, 1.63, 5.4], [7.25, 5.79, 4.14], [5.81, 1.84, 5.03], [8.86, 10.08, 7.09], [0.56, 5.63, 2.51], [4.07, 3.11, 0.65], [5.97, 8.26, 10.28], [9.66, 5.92, 0.34], [5.39, 9.22, 5.34], [1.11, 7.98, 3.36], [5.48, 4.8, 9.97], [0.8, 1.45, 1.37], [8.99, 7.32, 2.92], [9.57, 3.4, 1.51], [7.77, 3.96, 5.78], [3.52, 8.22, 3.69], [0.06, 8.28, 5.53], [6.67, 2.49, 1.06], [2.69, 9.88, 8.77], [3.46, 0.77, 1.27], [0.92, 3.33, 8.3], [5.97, 2.4, 8.93], [3.11, 4.69, 2.17], [7.81, 4.2, 10.09], [4.54, 6.52, 1.19], [8.33, 1.08, 2.09], [9.56, 4.29, 4.14], [2.8, 1.84, 5.03], [4.89, 2.82, 2.98], [4.88, 5.88, 3.63], [1.63, 3.9, 4.31], [5.11, 6.56, 8.32], [0.85, 8.13, 9.61], [4.67, 2.95, 6.81], [4.53, 8.82, 7.72], [8.67, 7.99, 0.03], [5.9, 0.12, 1.44], [4.43, 0.28, 3.57], [5.95, 8.12, 3.08]], "Si": [[8.41, 5.09, 2.25], [5.41, 0.02, 9.16], [2.2, 1.66, 9.81], [2.64, 2.33, 2.69], [1.92, 0.06, 3.44], [4.21, 0.61, 6.61], [7.46, 6.38, 9.24], [9.79, 9.88, 0.69], [3.54, 3.31, 8.75], [8.88, 1.98, 10.26], [0.8, 9.47, 7.47], [3.35, 5.2, 7.21], [7.72, 9.05, 1.78], [3.88, 4.02, 4.76], [4.16, 8.86, 1.56], [6.68, 4.33, 7.9], [9.22, 6.18, 5.5], [3.45, 7.83, 9.67], [5.92, 4.59, 1.99], [0.92, 5.78, 8.8]]}}, "density": {"method": "The volume that VASP's r²SCAN gave after the learned potential's quench.", "known_error": "Against 31 measured amorphous metals it was 3% high on average, and its root-mean-square error in a change was 9%.", "g_per_cm3": 6.71}}